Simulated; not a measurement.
{"title": "On LaCl₃(10-10), one La atom takes 2 OiPr in exchange for the surface's halide", "sort": "ligand exchange", "process": "A model of a step in thermal atomic layer etching. Materials and reagents are varied systematically, so this pair needn't be a known or workable etch.", "surface": "LaCl₃(10-10). The reacting atom is one of the top La atoms, chosen for its low coordination. It starts with 8 Cl as neighbours, of which no Cl is terminal.", "notation": "Each energy is that of its equation's right side less the left, so it's negative where energy is released. What isn't in square brackets is a gas. OiPr is isopropoxide.", "series": [{"series": "On chlorides, heavier halides and chlorinated surfaces, a metal atom takes 2 OiPr in exchange for the surface's halide", "what_changes": "the surface", "here": "LaCl₃(10-10)"}, {"series": "On LaCl₃(10-10), one La atom takes 2 of an anionic ligand in exchange for the surface's halide", "what_changes": "the ligand", "here": "OiPr"}, {"series": "On LaCl₃(10-10), one La atom takes one OiPr after another", "what_changes": "their number", "here": 2}], "method": {"slab": "The slab was cut from the crystal, at r²SCAN+rVV10's lattice, as a stoichiometric and nonpolar one whose ending the learned potential PET-MAD chose. Both its sides were relaxed in r²SCAN+rVV10 before its lowest atoms were held. For this record DFT relaxed all but the 24 held atoms of the slab's 96 (La₂₄Cl₇₂), in a periodic cell of 14.92 by 15.09 Å at 60° (1.96 nm²) that is 32.5 Å high.", "dft": "Plane-wave PAW DFT in our DFT code, with a cutoff of 570 eV (around which the plane waves fade out), the Γ point alone, Gaussian smearing of 0.02 eV and a dipole correction. Each gas is one molecule in a box, at the same cutoff. Structures were converged on r²SCAN+rVV10's own forces, to 0.03 eV/Å unless a doubt says otherwise, by our optimiser, in which a learned potential only chooses the next point. Each energy is then a single point with a search for lower electronic states, magnetic ones included. The values in HSE06-D3(BJ), rev-vdW-DF2, RPBE and ωB97M-V are such single points on r²SCAN+rVV10's structures, and not those methods' own minima or saddles. RPBE has no dispersion term, so can put a state that dispersion binds, as it does a large adsorbed molecule, far too high.", "search": "Each changed surface was searched with the potential PET-MAD-S 1.6, learned from r²SCAN without spin, with D3(BJ) added, in 144 to 480 relaxations from random starts, short hot dynamics, ligands placed anew and hops of anions. Only forms in which every ligand is whole and bonded to the reacting atom, and no other metal atom has moved by over 1.6 Å, were counted. Those counts include a deeper search, from new starts and with more moves of anions, for the surface with 2 OiPr on its La atom and 2 Cl fewer and the surface without its La atom and 3 Cl. The vacancy was also searched without the limit on moves, which gained 0.1 eV at most. Molecules' shapes and spins were searched with the learned potential OrbMol-v2. DFT relaxed the lowest one or few of each, and its own lowest is given. A lower form may exist.", "crystal": "The bulk crystal is LaCl₃ in the space group P6_3/m, relaxed in r²SCAN+rVV10, with a 4×4×5 mesh of k-points."}, "known_errors": ["This sort missed our check against the temperatures at which chlorosilanes and TiCl₄ begin to etch fluoride powders, which tests only an order. Over 17 cases, the energy of an atom's whole removal from one flat face in r²SCAN+rVV10 put 28 of 38 like pairs (74%) in the measured order, where the mark was 75% and chance gives 50%. Those cases rest on seven slabs, and no other ligand or sort of surface was tested.", "A search with twice the effort and another seed led DFT to a form of one of the changed surfaces over 0.1 eV lower in 11 of 46 repeated cases (by up to 1.33 eV). Those repeats were made without any deeper search. On halides, slabs with 1.5 to 2.1 times the atoms changed 12 cases' energies by 0.076 eV on average (2.1% of their mean size), and by at most 0.22. VASP, on the same structures and where it found the same total moments, changed 26 cases' energies by 0.035 eV on average (1.3% of their mean size), and by at most 0.18. A finer k-mesh changed 24 cases' energies by 0.007 eV on average (0.2% of their mean size), and by at most 0.08.", "With two or more ligands on the atom, one search alone can miss a far lower form. ", "Molecules and crystals passed our check of the changes between like cases, against measured or tabulated enthalpies, which include the vibrations that these energies lack. r²SCAN+rVV10's mean errors, with their shares of the enthalpies' mean size, were 0.17 eV (5%) for 19 sublimations of halides, 0.10 eV (9%) for 13 gaseous dimers and adducts, 0.31 eV (33%) for 9 gas reactions that each exchange two to four F for Cl (half of it from InF₃ alone) and 0.33 eV (35%) for 4 reactions that form gaseous acetylacetonates. In the first two groups its values mostly lie above the enthalpies. On r²SCAN+rVV10's structures the four shares were 4, 8, 50 and 52% in HSE06-D3(BJ); 11, 10, 39 and 46% in rev-vdW-DF2; 43, 42, 41 and 53% in RPBE; 4, 5, 35 and 24% in ωB97M-V.", "Energies are electronic ones, extrapolated to no smearing, with no zero-point, thermal or entropy terms and no spin–orbit coupling. They hold for this slab and coverage, and the slab's size wasn't varied for this case.", "These are differences between minima. No barrier was calculated, nor any decomposition of the ligands, and each gas is the one written molecule, though some would condense or form larger ones."], "values": [{"quantity": "energy to take up the last ligand from its acid", "definition": "[the surface with 1 OiPr on its La atom and 1 Cl fewer] + iPrOH → [the surface with 2 OiPr on its La atom and 2 Cl fewer] + HCl", "eV": {"r²SCAN+rVV10": 0.45, "HSE06-D3(BJ)": 0.52, "rev-vdW-DF2": 0.44, "RPBE": 1.32, "ωB97M-V": 0.34}, "agreement": "The 4 methods with dispersion agree on the sign, and span 0.18 eV, or 40% of r²SCAN+rVV10's value. RPBE, without dispersion, has the same sign as r²SCAN+rVV10."}, {"quantity": "energy for the atom to leave with its ligands", "definition": "[the surface with 2 OiPr on its La atom and 2 Cl fewer] → [the surface without its La atom and 3 Cl] + LaCl(OiPr)₂", "eV": {"r²SCAN+rVV10": 5.14, "HSE06-D3(BJ)": 5.18, "rev-vdW-DF2": 4.57, "RPBE": 1.15, "ωB97M-V": 5.76}, "agreement": "The 4 methods with dispersion agree on the sign, and span 1.19 eV, or 23% of r²SCAN+rVV10's value. RPBE, without dispersion, has the same sign as r²SCAN+rVV10."}, {"quantity": "energy for the atom to leave as its plain halide", "definition": "[the starting surface] → [the surface without its La atom and 3 Cl] + LaCl₃", "eV": {"r²SCAN+rVV10": 4.93, "HSE06-D3(BJ)": 5.1, "rev-vdW-DF2": 4.51, "RPBE": 2.21, "ωB97M-V": 5.44}, "agreement": "The 4 methods with dispersion agree on the sign, and span 0.93 eV, or 19% of r²SCAN+rVV10's value. RPBE, without dispersion, has the same sign as r²SCAN+rVV10."}, {"quantity": "energy of the whole removal from this site", "definition": "[the starting surface] + 2 iPrOH → [the surface without its La atom and 3 Cl] + LaCl(OiPr)₂ + 2 HCl", "eV": {"r²SCAN+rVV10": 5.95, "HSE06-D3(BJ)": 6.13, "rev-vdW-DF2": 5.33, "RPBE": 3.25, "ωB97M-V": 6.44}, "agreement": "The 4 methods with dispersion agree on the sign, and span 1.11 eV, or 19% of r²SCAN+rVV10's value. RPBE, without dispersion, has the same sign as r²SCAN+rVV10."}, {"quantity": "energy of the whole removal from the bulk crystal", "definition": "[one La atom's share of the bulk crystal] + 2 iPrOH → LaCl(OiPr)₂ + 2 HCl", "eV": {"r²SCAN+rVV10": 4.51, "HSE06-D3(BJ)": 4.69, "rev-vdW-DF2": 4.01, "RPBE": 2.54, "ωB97M-V": 4.79}, "agreement": "The 4 methods with dispersion agree on the sign, and span 0.78 eV, or 17% of r²SCAN+rVV10's value. RPBE, without dispersion, has the same sign as r²SCAN+rVV10."}], "states": {"about": "All of these are r²SCAN+rVV10's, unless a key names another method. An atom's number is its place in the cell, and a bonded neighbour is any atom within about 1.3 times the sum of the covalent radii. A slab's gap and edges are those of the whole thin slab at its k-points, surface states and underside included, so they aren't the material's own. Where a molecule has no bound empty level, its LUMO is a state of its box. The dipole is the whole cell's, and is positive where its positive end is on top. Numbers differ from state to state. Positions are those of the reacting atom, its ligands and their bonded neighbours, or of the atoms around a vacancy, with the vacuum along +z.", "each": [{"state": "the starting surface", "formula": "La₂₄Cl₇₂", "bonded_neighbours_Å": {"La22": "8 Cl at 2.87 to 3.00"}, "bonds_that_tie_it_to_the_surface_Å": {"La22": [2.87, 2.87, 2.89, 2.93, 2.95, 2.95, 3.0, 3.0]}, "bader_charges_e": {"La22": 2.14}, "gap_eV": {"r²SCAN+rVV10": 4.34, "HSE06-D3(BJ)": 5.71}, "band_edges_from_the_vacuum_eV": {"r²SCAN+rVV10": {"highest_filled": -8.01, "lowest_empty": -3.68}, "HSE06-D3(BJ)": {"highest_filled": -8.57, "lowest_empty": -2.87}}, "dipole_e_Å": -0.01, "positions_Å": "La22 11.19 1.09 16.20; Cl56 10.42 -1.09 14.37; Cl57 13.23 -1.09 16.48; Cl65 12.98 1.09 13.88; Cl75 10.42 3.28 14.37; Cl76 13.23 3.28 16.48; Cl77 8.31 1.09 15.90; Cl85 10.32 -1.09 17.85; Cl89 10.31 3.28 17.85"}, {"state": "the surface with 1 OiPr on its La atom and 1 Cl fewer", "formula": "La₂₄C₃H₇OCl₇₁", "other_starts_relaxed_by_dft_lie_higher_by_eV": [0.0, 0.07, 0.08], "bonded_neighbours_Å": {"La22": "O96 2.39, Cl77 2.90, Cl88 2.91, Cl65 2.94, Cl56 2.94, Cl57 3.00, Cl75 3.01, Cl76 3.09, C97 3.09"}, "bonds_that_tie_it_to_the_surface_Å": {"La22": [2.9, 2.91, 2.94, 2.94, 3.0, 3.01, 3.09]}, "ligands'_bonds_to_metal_atoms_Å": ["OiPr: O96–La14 2.42, O96–La22 2.39"], "rise_from_its_starting_place_Å": -0.03, "bader_charges_e": {"La22": 2.15, "O96": -1.22, "sum over the ligands": -0.65}, "gap_eV": {"r²SCAN+rVV10": 4.14, "HSE06-D3(BJ)": 5.63}, "dipole_e_Å": 0.51}, {"state": "the surface with 2 OiPr on its La atom and 2 Cl fewer", "formula": "La₂₄C₆H₁₄O₂Cl₇₀", "other_starts_relaxed_by_dft_lie_higher_by_eV": [0.1, 0.12], "bonded_neighbours_Å": {"La22": "O106 2.41, O95 2.64, Cl64 2.91, Cl56 2.92, Cl83 2.93, Cl87 3.02, Cl74 3.10, Cl75 3.17, C97 3.08"}, "bonds_that_tie_it_to_the_surface_Å": {"La22": [2.91, 2.92, 2.93, 3.02, 3.1, 3.17]}, "ligands'_bonds_to_metal_atoms_Å": ["OiPr: O95–La14 2.64, O95–La17 2.66, O95–La22 2.64", "OiPr: O106–La14 2.41, O106–La22 2.41"], "rise_from_its_starting_place_Å": 0.03, "bader_charges_e": {"La22": 2.18, "O95": -1.23, "O106": -1.22, "sum over the ligands": -1.38}, "gap_eV": {"r²SCAN+rVV10": 4.06, "HSE06-D3(BJ)": 5.59}, "band_edges_from_the_vacuum_eV": {"r²SCAN+rVV10": {"highest_filled": -7.11, "lowest_empty": -3.05}, "HSE06-D3(BJ)": {"highest_filled": -7.82, "lowest_empty": -2.22}}, "dipole_e_Å": 0.7, "positions_Å": "La14 11.27 -3.07 16.23; La17 14.77 -1.09 14.20; La22 11.27 0.88 16.23; Cl56 10.47 -1.09 14.23; Cl64 12.96 1.12 13.87; Cl74 10.43 3.24 14.39; Cl75 13.28 3.33 16.42; Cl83 8.36 1.02 15.90; Cl87 10.43 3.28 17.85; O95 13.03 -1.09 16.21; C96 13.74 -1.09 17.47; C97 13.45 0.16 18.29; C98 13.45 -2.34 18.29; H99 14.82 -1.09 17.26; H100 14.09 0.19 19.17; H101 12.42 0.16 18.68; H102 13.66 1.07 17.74; H103 12.42 -2.34 18.68; H104 14.10 -2.38 19.17; H105 13.66 -3.26 17.73; O106 10.51 -1.09 17.39; C107 9.43 -1.09 18.35; C108 9.48 0.16 19.21; C109 9.49 -2.34 19.21; H110 8.49 -1.10 17.79; H111 9.38 1.07 18.62; H112 10.41 0.20 19.78; H113 8.65 0.15 19.91; H114 10.42 -2.38 19.79; H115 9.39 -3.26 18.63; H116 8.66 -2.34 19.92"}, {"state": "iPrOH", "formula": "C₃H₈O", "bonded_neighbours_Å": {"H1": "O2 0.96"}, "bader_charges_e": {"H1": 0.55, "O2": -1.11}}, {"state": "HCl", "formula": "HCl", "bonded_neighbours_Å": {"H1": "Cl2 1.28"}, "bader_charges_e": {"H1": 0.29, "Cl2": -0.29}}, {"state": "the surface without its La atom and 3 Cl", "formula": "La₂₃Cl₆₉", "other_starts_relaxed_by_dft_lie_higher_by_eV": [0.01, 0.19, 0.56], "bonded_neighbours_Å": {"Cl55": "La13 2.77, La14 2.88", "Cl73": "La21 2.77, La20 2.88", "Cl63": "La17 2.80, La16 2.80", "Cl85": "La20 2.76, La16 2.98", "Cl81": "La14 2.76, La17 2.98", "La14": "Cl81 2.76, Cl54 2.85, Cl55 2.88, Cl59 2.89, Cl82 2.90, Cl56 2.90, Cl76 2.94", "La20": "Cl85 2.76, Cl61 2.85, Cl73 2.88, Cl84 2.89, Cl68 2.89, Cl70 2.90, Cl69 2.93", "La16": "9 Cl at 2.80 to 3.09"}, "gap_eV": {"r²SCAN+rVV10": 4.16, "HSE06-D3(BJ)": 5.48}, "dipole_e_Å": 0.16, "positions_Å": "La14 18.58 9.74 15.98; La16 22.20 16.32 14.21; La20 18.58 18.67 15.98; Cl55 17.50 12.23 15.02; Cl63 20.38 14.20 14.05; Cl73 17.50 16.18 15.02; Cl81 20.50 11.62 16.61; Cl85 20.50 16.79 16.61"}, {"state": "LaCl(OiPr)₂", "formula": "LaC₆H₁₄O₂Cl", "bonded_neighbours_Å": {"La1": "O3 2.11, O14 2.12, Cl2 2.65"}, "bader_charges_e": {"La1": 2.09, "Cl2": -0.76, "O3": -1.24, "O14": -1.24}, "homo_lumo_gap_eV": {"r²SCAN+rVV10": 4.74, "HSE06-D3(BJ)": 5.27}, "positions_Å": "La1 8.35 10.64 9.21; Cl2 6.86 9.13 10.81; O3 9.67 11.89 10.29; C4 10.73 12.44 11.04; C5 11.90 12.77 10.11; C6 11.15 11.47 12.14; H7 10.38 13.37 11.50; H8 12.27 11.86 9.64; H9 11.58 13.46 9.33; H10 12.72 13.24 10.66; H11 10.29 11.23 12.77; H12 11.94 11.90 12.76; H13 11.52 10.55 11.69; O14 9.49 9.49 7.85; C15 10.45 8.68 7.21; C16 11.85 9.17 7.55; C17 10.24 7.23 7.61; H18 10.30 8.77 6.12; H19 12.01 9.08 8.63; H20 12.61 8.58 7.04; H21 11.97 10.21 7.27; H22 9.23 6.91 7.37; H23 10.94 6.57 7.09; H24 10.39 7.11 8.69"}, {"state": "LaCl₃", "formula": "LaCl₃", "bonded_neighbours_Å": {"La1": "Cl3 2.58, Cl4 2.58, Cl2 2.58"}, "bader_charges_e": {"La1": 2.07, "Cl4": -0.69}}]}, "run_times": ["r²SCAN+rVV10 relaxation in our DFT code, with the learned potential PET-MAD choosing the steps, 17 runs (92 to 116 atoms): 38 to 117 s each on 16 vCPUs (AMD EPYC).", "r²SCAN+rVV10 single point in our DFT code, with a search for lower electronic states, 17 runs (92 to 116 atoms): 76 to 160 s each on 16 vCPUs (AMD EPYC).", "search for low forms with the learned potential PET-MAD and D3(BJ), 7 runs (92 to 116 atoms): 737 to 2,315 s each on 16 vCPUs (AMD EPYC, Intel Xeon).", "search for low forms with the learned potential PET-MAD and D3(BJ) (96 atoms): 1,406 s on 32 vCPUs (AMD EPYC).", "rev-vdW-DF2 single point in our DFT code, with a search for lower electronic states, 5 runs (92 to 116 atoms): 58 to 88 s each on 16 vCPUs (AMD EPYC).", "RPBE single point in our DFT code, with a search for lower electronic states, 5 runs (92 to 116 atoms): 40 to 84 s each on 16 vCPUs (AMD EPYC).", "HSE06-D3(BJ) single point in our DFT code, with a search for lower electronic states, 4 runs (92 to 106 atoms): 18 to 22 s each on one H200.", "ωB97M-V single point in our DFT code, with a search for lower electronic states, 2 runs (96 to 106 atoms): 46 to 62 s each on one H100.", "HSE06-D3(BJ) single point in our DFT code, with a search for lower electronic states (116 atoms): 31 s on one H100.", "ωB97M-V single point in our DFT code, with a search for lower electronic states, 3 runs (92 to 116 atoms): 45 to 58 s each on one H200.", "search for a molecule's low forms with the learned potential OrbMol-v2, 4 runs (2 to 24 atoms): 9 to 136 s each on 8 vCPUs (AMD EPYC).", "r²SCAN+rVV10 relaxation of a molecule in our DFT code, with the learned potential OrbMol-v2 choosing the steps, 4 runs (2 to 24 atoms): 13 to 53 s each on 16 vCPUs (AMD EPYC).", "r²SCAN+rVV10 single point of a molecule in our DFT code, with a search for lower electronic states, 3 runs (2 to 12 atoms): 37 to 40 s each on 8 vCPUs (AMD EPYC).", "rev-vdW-DF2 single point of a molecule in our DFT code, with a search for lower electronic states, 3 runs (2 to 12 atoms): 21 to 26 s each on 8 vCPUs (AMD EPYC).", "RPBE single point of a molecule in our DFT code, with a search for lower electronic states, 3 runs (2 to 12 atoms): 9 to 14 s each on 8 vCPUs (AMD EPYC).", "HSE06-D3(BJ) single point of a molecule in our DFT code, with a search for lower electronic states, 3 runs (2 to 12 atoms): 17 to 32 s each on 8 vCPUs (AMD EPYC).", "a run of our DFT code that needed more memory (12 atoms): 41 s on 8 vCPUs (AMD EPYC).", "ωB97M-V single point of a molecule in our DFT code, with a search for lower electronic states, 2 runs (12 to 24 atoms): 16 to 28 s each on one H200.", "ωB97M-V single point of a molecule in our DFT code, with a search for lower electronic states, 2 runs (2 to 4 atoms): 60 to 78 s each on 8 vCPUs (AMD EPYC).", "r²SCAN+rVV10 single point of a molecule in our DFT code, with a search for lower electronic states (24 atoms): 60 s on 16 vCPUs (AMD EPYC).", "rev-vdW-DF2 single point of a molecule in our DFT code, with a search for lower electronic states (24 atoms): 33 s on 16 vCPUs (AMD EPYC).", "RPBE single point of a molecule in our DFT code, with a search for lower electronic states (24 atoms): 22 s on 16 vCPUs (AMD EPYC).", "HSE06-D3(BJ) single point of a molecule in our DFT code, with a search for lower electronic states (24 atoms): 17 s on one H200.", "r²SCAN+rVV10 single point of the bulk crystal in our DFT code, with a search for lower electronic states (8 atoms): 7 s on 16 vCPUs (AMD EPYC).", "rev-vdW-DF2 single point of the bulk crystal in our DFT code, with a search for lower electronic states (8 atoms): 5 s on 16 vCPUs (AMD EPYC).", "RPBE single point of the bulk crystal in our DFT code, with a search for lower electronic states (8 atoms): 5 s on 16 vCPUs (AMD EPYC).", "HSE06-D3(BJ) single point of the bulk crystal in our DFT code, with a search for lower electronic states (8 atoms): 97 s on 16 vCPUs (AMD EPYC).", "ωB97M-V single point of the bulk crystal in our DFT code, with a search for lower electronic states (8 atoms): 18 s on one H200."]}